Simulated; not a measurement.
{"formula": "Ba2AuGa3Ge4", "space_group": "P-4m2", "property": "relaxed structure and formation energy", "method": {"name": "r²SCAN", "program": "dft", "known_error": "On alloys and other crystals with few anions or none in our tests, it missed measured formation enthalpies by 0.05 eV per atom and volumes by 1.5% on average. Its competing phases and elements may have used any of our builds. Put on one zero, their energies agreed within 0.13 meV per atom in nine of ten, but about one magnetic run in fifty ended in another state."}, "notes": ["A learned potential took the relaxation's first steps, and DFT finished it. No distortion of lower symmetry was looked for, except any that an order of spins or orbitals brings, so the crystal may be unstable against one.", "The values with spin–orbit coupling rest on a further run, with no atom moved. All the others leave it out.", "The hull is built from a list of measured and predicted phases of these elements, in the same method. Most of those were relaxed by a learned potential and then loosely by DFT, which in a few left the potential's cell as it was.", "In our tests the cohesive energies of 22 transition metals missed by 0.4 eV per atom on average, and a compound carries its elements' errors in proportion.", "The states at the Fermi level are averaged over about 0.1 eV.", "A label such as Ga1 counts that element's sites, in the structure's order.", "The formation energy is relative to bcc Ba, fcc Au, α-Ga and diamond Ge.", "Our list of phases has no other structure of this formula, so none was compared."], "values": {"formation_energy_eV_per_atom": -0.445, "energy_above_hull_meV_per_atom": 71, "cohesive_energy_eV_per_atom": 3.6, "band_gap_eV": 0.0, "states_at_fermi_level_per_eV_per_atom": 0.33, "unenhanced_sommerfeld_coefficient_mJ_per_K2_per_mol_of_atoms": 0.77, "density_g_per_cm3": 7.07, "volume_Å3_per_atom": 22.8, "magnetic_order": "none", "formation_energy_with_spin_orbit_eV_per_atom": -0.447, "band_gap_with_spin_orbit_eV": 0.0, "states_at_fermi_level_with_spin_orbit_per_eV_per_atom": 0.33, "dimensions_of_bonding": 3, "is_polar": false, "nearest_neighbours_Å": {"Ga–Ge": 2.58, "Au–Ge": 2.69, "Ba–Au": 3.47}, "neighbours": {"Ba": "2 Au at 3.47 Å, 6 Ga (2 at 3.47 and 4 at 3.59 Å) and 8 Ge (4 at 3.50 and 4 at 3.56 Å) [1 more Ge at 3.85 Å]", "Au": "4 Ge at 2.69 Å, 4 Ga at 3.33 Å and 4 Ba at 3.47 Å", "Ga1": "4 Ge at 2.69 Å, 4 Au at 3.33 Å and 4 Ba at 3.47 Å", "Ga2": "5 Ge (1 at 2.58 and 4 at 2.67 Å) and 4 Ba at 3.59 Å", "Ge1 and Ge2": "4 Ga at 2.67 Å, 4 Ge at 3.33 Å and 4 Ba at 3.50 Å", "Ge3": "3 Ga (1 at 2.58 and 2 at 2.69 Å), 2 Au at 2.69 Å and 4 Ba at 3.56 Å [1 more Ba at 3.85 Å]"}, "lowest_mixture_of_other_formulas": [{"formula": "BaGa2Ge2", "space_group": "Pnma", "share_of_atoms": 0.408, "formation_energy_eV_per_atom": -0.49, "structure_is_by_analogy": true}, {"formula": "BaAuGa2Ge", "space_group": "I4mm", "share_of_atoms": 0.342, "formation_energy_eV_per_atom": -0.582, "structure_is_by_analogy": true}, {"formula": "Ba4Au3Ge20", "space_group": "Pm-3n", "share_of_atoms": 0.18, "formation_energy_eV_per_atom": -0.365, "structure_is_from": "the Materials Project"}, {"formula": "Ba2AuGe3", "space_group": "Fmmm", "share_of_atoms": 0.07, "formation_energy_eV_per_atom": -0.731, "structure_is_from": "OQMD"}], "energy_above_that_mixture_meV_per_atom": 71}, "structure": {"cell": {"a": 4.709, "c": 10.28}, "sites": [["Ba", "2g", 0, 0.5, 0.2478], ["Au", "1a", 0, 0, 0], ["Ga", "1b", 0.5, 0.5, 0], ["Ga", "2g", 0, 0.5, 0.6226], ["Ge", "1c", 0.5, 0.5, 0.5], ["Ge", "1d", 0, 0, 0.5], ["Ge", "2g", 0, 0.5, 0.8737]], "relaxed_in": "r²SCAN", "before_relaxation": {"source": "a calculated one from the Alexandria database", "space_group": "P-4m2", "cell": {"a": 4.747, "c": 10.468}, "sites": [["Ba", "2g", 0, 0.5, 0.2479], ["Au", "1a", 0, 0, 0], ["Ga", "1b", 0.5, 0.5, 0], ["Ga", "2g", 0, 0.5, 0.6239], ["Ge", "1c", 0.5, 0.5, 0.5], ["Ge", "1d", 0, 0, 0.5], ["Ge", "2g", 0, 0.5, 0.8739]]}}, "notes_on_the_results": {"notes": ["No moments survive from a start with parallel spins."]}, "run_times": {"relaxation_and_ground_state": ["The learned potential PET-MAD, first guess at the structure, which DFT may not use (10 atoms): 15 s on 4 vCPUs (AMD EPYC).", "r²SCAN single point, 4 runs (10 atoms): from 8 s (144 k-points, light settings) to 45 s (384 k-points) on 4 vCPUs (AMD EPYC), summing to 1.8 min.", "r²SCAN relaxation (10 atoms, 192 k-points, 5 steps): 12 s on 16 vCPUs (AMD EPYC).", "r²SCAN single point with band energies (10 atoms, 196 k-points, bands at 121 k-points): 15 s on 16 vCPUs (AMD EPYC).", "r²SCAN single point with density of states (10 atoms, 72 k-points, 576-point k-mesh for the density of states): 52 s on 4 vCPUs (AMD EPYC).", "r²SCAN+SOC single point with density of states (10 atoms, 72 k-points, 576-point k-mesh for the density of states): 32 s on 16 vCPUs (AMD EPYC).", "Together these used 27 vCPU-minutes."]}}